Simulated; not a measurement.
{"formula": "Ba2SrCrN4", "space_group": "Pmmn", "property": "orbital make-up of the electronic states", "method": {"name": "r²SCAN, with Löwdin's projections of the states", "program": "our DFT code", "known_error": "In our tests on 61 crystals, our DFT code and VASP agreed within 0.05 eV on a centre and 1 point on a share nine times in ten, but another choice of orbitals often changes a share by 10 to 60% of itself, and typically moves a centre by 0.1 eV, or by 0.3 for an early metal's d and 0.7 for a metal's p."}, "notes": ["Our DFT code projects the states on free atoms' orbitals, made orthogonal by Löwdin's method, and our own script averages over energy, so counts and shares are approximate.", "A shell's centre is the mean energy of the middle 80% of its filled states, over all its element's atoms, and its marks are the means around their 10% and 90% points. Its count includes its share of the bonds, so a formally empty shell has one too.", "What a shell has below the lowest energy that is counted, as in the 2s bands of N, O and F, is left out, so its count can be short.", "Energies are from the valence-band top, and states are counted down to −12 eV, or −17 for Ba 5p. A shell may have gaps between its marks, so its centre is a mean and needn't be a level. Weight in a distant band can pull a mark far out, and the centre too.", "The shares of the highest filled and the lowest empty state are means over any states that are degenerate with them. Those within 0.3 eV can differ, since a flatter band nearby can outweigh that state.", "The rest of the states lies in shells that aren't named, such as most elements' outer s, or in no orbital, as between the atoms. Most metals' empty p shells aren't projected on, so their neighbours' counts and shares take in part of that weight.", "The empty d shells of Ba and Sr are projected on for the shares, and not for the counts.", "The d shells of Ba and Sr are wide enough to take in part of the neighbours' states, so their weight in the filled states can be too high.", "These states are calculated without spin–orbit coupling, which would split Ba 5p.", "The remaining notes are on the crystal's structure and ground state.", "The gap in r²SCAN is typically 20 to 30% too narrow, by our tests."], "values": {"filled_shells": {"Ba 5p": {"electrons_per_atom": 5.9, "centre_eV": -12.25, "lower_mark_eV": -13.7, "upper_mark_eV": -11.2}, "Cr 3d": {"electrons_per_atom": 4.3, "centre_eV": -3.33, "lower_mark_eV": -4.2, "upper_mark_eV": -3.0}, "N 2p": {"electrons_per_atom": 4.3, "centre_eV": -2.11, "lower_mark_eV": -3.5, "upper_mark_eV": -0.5}}, "shares_within_0.3_eV_of_the_valence_band_top_percent": {"N 2p": 91, "Ba 5d": 3, "Sr 4d": 2, "the rest": 4}, "shares_within_0.3_eV_of_the_conduction_band_bottom_percent": {"Cr 3d": 48, "Ba 5d": 21, "N 2p": 11, "Sr 4d": 10, "the rest": 10}, "shares_of_the_highest_filled_state_percent": {"N 2p": 93, "Ba 5d": 3, "the rest": 4}, "shares_of_the_lowest_empty_state_percent": {"Cr 3d": 49, "Ba 5d": 23, "Sr 4d": 12, "N 2p": 7, "the rest": 9}}, "structure": {"origin_choice": 2, "cell": {"a": 5.898, "b": 8.102, "c": 6.144}, "sites": [["Ba", "4e", 0.25, 0.0074, 0.2151], ["Sr", "2a", 0.25, 0.25, 0.7191], ["Cr", "2b", 0.25, 0.75, 0.8018], ["N", "4e", 0.25, 0.5684, 0.653], ["N", "4f", 0.5152, 0.25, 0.0228]], "relaxed_in": "r²SCAN", "starting_structure": "a calculated one from the Alexandria database"}, "ground_state": {"method": "r²SCAN", "program": "our DFT code", "energy_above_hull_meV_per_atom": 91, "magnetic_order": "none"}, "notes_on_the_results": {"notes": ["The highest energy at which Ba 5p holds most of the states is −11.21 eV, and the next band begins 7.35 eV above that."]}, "run_times": {"this_property": ["Our DFT code, r²SCAN single point with density of states, 2 runs (16 atoms, 60 k-points, 630-point k-mesh for the density of states): 26 to 31 s each on 16 vCPUs (AMD EPYC).", "Of these, the runs added for the analysis of the shells (methods run: r²SCAN) used 8.3 vCPU-minutes.", "Of these, the runs added for the analysis of the band edges (methods run: r²SCAN) used 6.9 vCPU-minutes.", "A calculation may also rest on runs that weren't added for it."]}}